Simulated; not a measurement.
{"formula": "Rb2HfF6", "space_group": "P4_2/mnm", "property": "refractive index and optical absorption", "method": {"name": "r²SCAN by independent particles, moved to HSE06's gap, without excitons, local fields, phonons or spin–orbit coupling", "program": "dft", "known_error": "In our tests on 54 crystals with direct gaps over 1.2 eV, it missed the refractive index measured below the gap by 3% on average, while Abbe numbers were about a quarter too high, and absorption near the edge was often only half the measured."}, "notes": ["The onsets rest on HSE06's gap, which is too narrow in such halides, and leave out excitons, which lower a real edge and so take back part of that error. In our tests on five, that gap lay from 1.5 eV under the measured edge of absorption to 0.3 above it.", "The remaining notes are on the crystal's structure and ground state.", "The gap of a halide in r²SCAN is typically 25 to 35% too narrow, by our tests."], "structure": {"cell": {"a": 5.768, "c": 11.753}, "sites": [["Rb", "4e", 0, 0, 0.3376], ["Hf", "2a", 0, 0, 0], ["F", "4f", 0.246, 0.246, 0], ["F", "8j", 0.3313, 0.3313, 0.3756]], "relaxed_in": "r²SCAN", "starting_structure": "a calculated one from the Alexandria database"}, "values": {"refractive_index_at_long_wavelengths": 1.39, "electronic_permittivity": 1.93, "refractive_index_at_589_nm": 1.39, "refractive_index_at_589_nm_by_polarisation": {"across c": 1.39, "along c": 1.4}, "birefringence_at_long_wavelengths": 0.011, "birefringence_at_589_nm": 0.011, "abbe_number": 92, "onset_of_direct_absorption_at_1_per_μm_eV": 9.14, "onset_above_band_gap_eV": 0.33, "onset_of_direct_absorption_at_10_per_μm_eV": 10.06, "direct_absorption_at_589_nm_per_μm": 0, "efficiency_of_an_ideal_solar_cell_0.5_μm_thick_by_direct_absorption_percent": 0.0}, "ground_state": {"method": "r²SCAN", "program": "dft", "energy_above_hull_meV_per_atom": 32, "magnetic_order": "none"}, "notes_on_the_results": {"notes": ["Every transition is moved up by 1.28 eV, which makes the least direct gap 8.81 eV, as in HSE06. That is also its band gap.", "The transition across r²SCAN's least direct gap, at Γ, is forbidden or nearly so: its Kane energy 2|p|²/m is under 0.01 eV. The first transition at that point whose mean Kane energy is 1 eV or more lies 0.23 eV higher.", "Direct absorption that is under 1 per μm, but can still matter in a thick piece, begins at the least direct gap of 8.81 eV.", "Some polarisation reaches 1 per μm at 9.09 eV, and at 9.22 eV all of them do, a spread of 0.12 eV. By axis, it is first reached at 9.09 eV across c and 9.22 eV along c.", "Up to 16 eV, the mean ε₂, smoothed by 0.1 eV, has peaks of 5.7 at 10.5 eV, 1.3 at 11.0 eV and 2.1 at 14.4 eV.", "The remaining notes are on the crystal's structure and ground state.", "The crystal lies 32 meV per atom above another structure of this formula, a measured one (COD 1534288) in space group P-3m1."]}, "run_times": {"this_property": ["HSE06 single point with band energies (18 atoms, 16 k-points, bands at 3 k-points): 9 s on 16 vCPUs (AMD EPYC).", "r²SCAN single point with independent-particle optics (18 atoms, 75 k-points, 188 bands, k·p interpolation between the k-points): 97 s on 4 vCPUs (Intel Xeon).", "r²SCAN single point with independent-particle optics (18 atoms, 75 k-points, 1 k-point for the optics, 68 empty bands): 22 s on 4 vCPUs (Intel Xeon).", "Together these used 10 vCPU-minutes."]}}